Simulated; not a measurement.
{"formula": "ZnCr2O4", "space_group": "Fd-3m", "property": "relaxed structure and ground state", "method": {"name": "AM05", "program": "VASP 6.6.1", "in_general": "The crystal is relaxed with density functional theory in VASP, a plane-wave PAW code, using AM05, a GGA functional, with spin. DFT starts from a learned potential's guess (PET-MAD or PET-OMat) where that lies near the starting structure, and from the starting structure too where the guess goes far. A few collinear magnetic orders are tried wherever a moment survives, and the relaxation keeps the starting symmetry unless such an order lowers it. All this is at 0 K, for perfectly ordered crystals, without zero-point energy, spin–orbit coupling, a Hubbard U or long-range dispersion forces. VASP gives the energies, forces and stresses, and our own optimiser moves the atoms and the cell, with the stress corrected for the finite cutoff."}, "structure": {"origin_choice": 2, "cell": {"a": 8.272}, "sites": [["Zn", "8a", 0.125, 0.125, 0.125], ["Cr", "16d", 0.5, 0.5, 0.5], ["O", "32e", 0.2612, 0.2612, 0.2612]], "relaxed_in": "AM05", "starting_structure": "a measured one from the Crystallography Open Database", "before_relaxation": {"space_group": "Fd-3m", "origin_choice": 2, "cell": {"a": 8.329}, "sites": [["Zn", "8a", 0.125, 0.125, 0.125], ["Cr", "16d", 0.5, 0.5, 0.5], ["O", "32e", 0.2666, 0.2666, 0.2666]]}}, "values": {"volume_Å3_per_atom": 10.11, "density_g_per_cm3": 5.48, "band_gap_eV": 1.41, "least_direct_gap_eV": 1.41, "magnetic_order": "antiferromagnetic", "net_spin_moment_μB_per_formula_unit": 0.0, "largest_atomic_spin_moment_μB": 2.29}, "measured": ["Measured at 298 K: a = 8.329 Å (Levy, American Mineralogist, 2005; COD 9003703). The relaxed volume is 2.0% smaller. In the measured cell, the relaxed fractional coordinates put every atom within 0.08 Å of its measured place."], "notes_on_the_results": {"notes": ["Relaxed ZnCr₂O₄: space group Fd-3m, 14 atoms in the primitive cell, 10.11 Å³ per atom, 5.48 g/cm³", "Neighbours: Zn has 4 O at 1.95 Å [ZnO₄ tetrahedron]. Cr has 6 O at 1.98 Å [CrO₆ octahedron, angles 85 to 95°]. O has 1 Zn at 1.95 Å and 3 Cr at 1.98 Å. The shortest Cr–Cr distance is 2.92 Å, Zn–Cr 3.43 Å and Zn–Zn 3.58 Å.", "Elemental O couldn't be calculated in AM05, so there is no formation energy.", "Magnetism: antiferromagnetic, with no net moment. Spins are opposed in 2/3 of the Cr–Cr pairs at 2.92 Å. The spins form (210) layers 0.9 Å apart, two up and two down. The moments within atomic spheres, whose radii are about 0.4 of each atom's shortest bond and so grow with it, are Cr ±2.29 μB.", "This is the lowest state found from six collinear starts. On the structure relaxed from parallel spins, rougher runs with fewer k-points give the states these energies in meV per Cr, by the share of Cr–Cr pairs that are opposed: this order (2/3 at 2.94 Å and 1/3 at 5.09 Å), −64; 2/3 at 2.94 Å and 2/3 at 5.09 Å, −59; half at 2.94 Å and half at 5.09 Å, −45; 1/3 at 2.94 Å and 2/3 at 5.09 Å, −35; parallel, 0. With each relaxed and with the full k-points, this state lies 77 meV per Cr below parallel spins. The list leaves out the state without moments, which lies at +1062.", "This order strains the crystal by up to 0.6% and shifts atoms by up to 0.02 Å, which is averaged out in the structure above.", "Band gap (AM05): 1.41 eV, direct. That is in the zone of the magnetic cell, which is twice as large as the crystal's primitive cell and folds its bands."]}, "run_times": {"this_calculation": ["VASP, AM05 single point, 7 runs (14 atoms): from 22 s (4×4×4 k-mesh, light settings) to 86 s (4×4×4 k-mesh, spin-polarised, light settings) on 16 vCPUs, summing to 6.6 min.", "VASP, AM05 single point, 4 runs (28 atoms, spin-polarised): from 2.1 min to 3.7 min (both of those: 32 k-points, light settings) on 32 vCPUs, summing to 11 min.", "The learned potential PET-OMat, finite-difference Hessian to precondition DFT's relaxation, 3 runs: from 10 s (14 atoms) to 11 s (28 atoms) on 4 vCPUs (AMD EPYC), summing to 32 s.", "VASP, AM05 relaxation (14 atoms, 4×4×4 k-mesh, spin-polarised, 4 steps): 3.1 min on 16 vCPUs (AMD EPYC).", "VASP, AM05 relaxation, 2 runs (28 atoms, 3×3×3 k-mesh, spin-polarised): 4.7 min (5 steps) and 5.2 min (4 steps) on 32 vCPUs (Intel Xeon).", "VASP, AM05 single point with band energies (28 atoms, 72 k-points, bands at 106 k-points, spin-polarised): 16 min on 32 vCPUs (Intel Xeon).", "Together these used 22 vCPU-hours."]}}